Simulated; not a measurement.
{"formula": "Ti5Ta2Mo5", "space_group": "C2/m", "property": "relaxed structure and formation energy", "method": {"name": "r²SCAN", "program": "dft", "known_error": "On alloys and other crystals with few anions or none in our tests, it missed measured formation enthalpies by 0.05 eV per atom and volumes by 1.5% on average. Its competing phases and elements may have used any of our builds. Put on one zero, their energies agreed within 0.13 meV per atom in nine of ten, but about one magnetic run in fifty ended in another state."}, "notes": ["A learned potential took the relaxation's first steps, and DFT finished it. No distortion of lower symmetry was looked for, except any that an order of spins or orbitals brings, so the crystal may be unstable against one.", "The values with spin–orbit coupling rest on a further run, with no atom moved. All the others leave it out.", "The hull is built from a list of measured and predicted phases of these elements, in the same method. Most of those were relaxed by a learned potential and then loosely by DFT, which in a few left the potential's cell as it was.", "In our tests the cohesive energies of 22 transition metals missed by 0.4 eV per atom on average, and a compound carries its elements' errors in proportion.", "The states at the Fermi level are averaged over about 0.1 eV.", "A label such as Ti1 counts that element's sites, in the structure's order.", "The formation energy is relative to ω-Ti (lower in r²SCAN than its usual form), bcc Ta and bcc Mo.", "Our list of phases has no other structure of this formula, so none was compared."], "values": {"formation_energy_eV_per_atom": -0.056, "energy_above_hull_meV_per_atom": 78, "cohesive_energy_eV_per_atom": 5.68, "band_gap_eV": 0.0, "states_at_fermi_level_per_eV_per_atom": 1.24, "unenhanced_sommerfeld_coefficient_mJ_per_K2_per_mol_of_atoms": 2.93, "density_g_per_cm3": 9.14, "volume_Å3_per_atom": 16.37, "magnetic_order": "none", "formation_energy_with_spin_orbit_eV_per_atom": -0.058, "band_gap_with_spin_orbit_eV": 0.0, "states_at_fermi_level_with_spin_orbit_per_eV_per_atom": 1.22, "dimensions_of_bonding": 3, "is_polar": false, "nearest_neighbours_Å": {"Ti–Mo": 2.61, "Ta–Mo": 2.63, "Mo–Mo": 2.65}, "neighbours": {"Ti1": "6 Mo (4 at 2.76 and 2 at 3.17 Å), 4 Ta at 2.84 Å and 4 Ti (2 at 3.18 and 2 at 3.21 Å)", "Ti2": "7 Mo at 2.69 to 3.13 Å, 2 Ta at 2.86 Å and 5 Ti (1 at 3.03, 2 at 3.18 and 2 at 3.21 Å)", "Ti3": "5 Mo (2 at 2.61, 2 at 2.81 and 1 at 3.44 Å), 3 Ta (2 at 2.88 and 1 at 3.14 Å) and 6 Ti at 2.97 to 3.21 Å", "Ta": "5 Mo (2 at 2.63 and 3 at 3.14 to 3.39 Å), 7 Ti at 2.84 to 3.14 Å and 2 Ta at 3.18 Å", "Mo1": "8 Ti (4 at 2.61 and 4 at 2.83 Å), 4 Mo (2 at 3.18 and 2 at 3.26 Å) and 2 Ta at 3.28 Å", "Mo2": "2 Ta at 2.63 Å, 6 Ti (4 at 2.69 to 2.81 and 2 at 3.17 to 3.44 Å) and 6 Mo (2 at 2.73 and 4 at 3.13 to 3.26 Å)", "Mo3": "7 Mo (4 at 2.65 to 2.73 and 3 at 3.13 to 3.18 Å), 5 Ti (2 at 2.76, 2 at 2.84 and 1 at 3.13 Å) and 2 Ta at 3.14 and 3.39 Å"}, "lowest_mixture_of_other_formulas": [{"formula": "Ti2TaMo2", "space_group": "R-3m", "share_of_atoms": 0.833, "formation_energy_eV_per_atom": -0.137, "structure_is_from": "Alexandria"}, {"formula": "Ti3Mo2", "space_group": "R-3m", "share_of_atoms": 0.104, "formation_energy_eV_per_atom": -0.101, "structure_is_by_analogy": true}, {"formula": "TiMo2", "space_group": "I4/mmm", "share_of_atoms": 0.062, "formation_energy_eV_per_atom": -0.147, "structure_is_from": "OQMD"}], "energy_above_that_mixture_meV_per_atom": 78}, "structure": {"cell": {"a": 13.27, "b": 3.183, "c": 10.293, "beta": 115.31}, "sites": [["Ti", "2a", 0, 0, 0], ["Ti", "4i", 0.0857, 0, 0.7513], ["Ti", "4i", 0.1587, 0, 0.5093], ["Ta", "4i", 0.4055, 0, 0.7474], ["Mo", "2d", 0, 0.5, 0.5], ["Mo", "4i", 0.2486, 0, 0.2419], ["Mo", "4i", 0.3284, 0, 0.9962]], "relaxed_in": "r²SCAN", "before_relaxation": {"source": "a calculated one from the Alexandria database", "space_group": "C2/m", "cell": {"a": 13.326, "b": 3.195, "c": 10.302, "beta": 115.46}, "sites": [["Ti", "2a", 0, 0, 0], ["Ti", "4i", 0.0856, 0, 0.7498], ["Ti", "4i", 0.1599, 0, 0.5093], ["Ta", "4i", 0.4072, 0, 0.7475], ["Mo", "2d", 0, 0.5, 0.5], ["Mo", "4i", 0.2482, 0, 0.2424], ["Mo", "4i", 0.3293, 0, 0.9971]]}}, "notes_on_the_results": {"notes": ["No lower state came from starting with parallel or opposed spins."]}, "run_times": {"relaxation_and_ground_state": ["The learned potential PET-MAD, first guess at the structure, which DFT may not use (12 atoms): 15 s on 4 vCPUs (AMD EPYC).", "r²SCAN single point, 2 runs (12 atoms): 32 s (225 k-points, light settings) and 41 s (54 k-points, spin-polarised) on 4 vCPUs (Intel Xeon).", "r²SCAN single point, 19 runs (12 atoms): from 10 s to 31 s (both of those: 225 k-points, spin-polarised, light settings) on 16 vCPUs, summing to 5.2 min.", "r²SCAN relaxation (12 atoms, 225 k-points, 7 steps): 14 s on 16 vCPUs (AMD EPYC).", "r²SCAN single point with band energies (12 atoms, 240 k-points, bands at 314 k-points): 24 s on 16 vCPUs (Intel Xeon).", "r²SCAN single point with density of states (12 atoms, 108 k-points, 864-point k-mesh for the density of states): 11 s on 16 vCPUs (AMD EPYC).", "r²SCAN+SOC single point with density of states (12 atoms, 108 k-points, 864-point k-mesh for the density of states): 57 s on 16 vCPUs (Intel Xeon).", "Together these used 1.9 vCPU-hours."]}}